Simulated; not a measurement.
{"material": "Pb(001) on MgO(110) (rock salt structure)", "family": "metal films on oxides and halides", "design": {"metal": "Pb(001)", "substrate": "MgO(110)"}, "interface": "Pb(001) on MgO(110) (rock salt structure)", "metal_structure": "fcc", "model": "A clean film on a clean face, at 0 K. It is strained to a common cell with at least six of its atoms to a layer, and never to a smaller one or a multiple of that, even where the two lattices match, so it usually meets the face at many different sites. The work of adhesion is the work to part them, or twice the metal's surface energy if that is less. The contact angle follows from it by the Young–Dupré equation.", "method": "r²SCAN+rVV10 with PAW at 450 eV, in the DFT code. The learned potential PET-MAD searched for the face's reconstruction and the film's placing, and DFT relaxed the lowest that it found, with the ceramic's lower half held and the film's outer layers rigid. There is no dipole correction. Each material's crystal and surface energy, and an insulator's band edges, were calculated once beforehand, and aren't among this design's timed runs.", "check_against_measurements": {"summary": "The work of adhesion was compared with published wetting, mostly read at second hand (Harding 1970, Ogino 1973, Li 1992, Gladkikh 2015, and others). Nearly all is of liquid drops, whose works were divided by 0.78, the median ratio of the liquids' measured tensions to the calculated surface energies. On 46 pairs, changes were 0.73 J/m² off, against 0.84 for predicting none, but changes of substrate alone were no better than predicting none, and Fe, Co and Ni on silica came out about 1 J/m² too low. So the least change is supported only for a change of metal. A single contact angle, fitted to all pairs, does better, at 0.60. Pairs that reacted in the laboratory were left out, though some are allowed here, such as Ti on MgO. The angle was not scored, and the height and the barrier are unchecked. Three pairs that were found later, on Y₂O₃ and BaTiO₃, were missed by 0.4 to 0.6 J/m², and leave those figures nearly as they are. Only 16 of the listed crystals were compared, so the rest are unchecked, as are films of Sb, Bi and compounds.", "properties": {"work of adhesion": {"bar": "missed, with an error in a change of 0.73 J/m² where at most 0.45 was allowed, and 73% of signs right where 80% were needed", "least_change_taken_as_resolved": "0.8 J/m²"}}, "failed": {"a work of adhesion's change between two substrates": "an error in a change of 0.68 J/m², against a bar of 0.45 and 0.60 for predicting no change"}}, "work_of_adhesion_J_per_m2": 0.78, "work_to_part_J_per_m2": 0.78, "work_to_part_before_sides_relax_J_per_m2": 0.97, "work_to_part_by_PET_MAD_J_per_m2": 0.51, "given_back_as_sides_relax_J_per_m2": {"film": 0.14, "ceramic": 0.05}, "contact_angle_degrees": 47, "metal_surface_energy_J_per_m2": 0.47, "ceramic_surface_energy_mean_of_both_faces_J_per_m2": 2.67, "first_layer_above_highest_ceramic_atom_angstrom": 2.56, "first_layer_to_nearest_ceramic_atom": {"Pb–O": {"least_angstrom": 2.47, "mean_angstrom": 2.98, "film_atoms": 6, "film_atoms_near_the_least": 3, "near_means_within_angstrom": 0.35}, "Pb–Mg": {"least_angstrom": 2.98, "mean_angstrom": 3.12, "film_atoms": 6, "film_atoms_near_the_least": 5, "near_means_within_angstrom": 0.35}}, "in_the_top_angstrom_of_a_cell_of_the_bare_face": "1 O and 1 Mg", "area_angstrom2": 74.7, "film_principal_strains": [0.0372, -0.0222], "angle_as_laid_between_film_shortest_in_plane_bond_and_face_shortest_repeat_degrees": 11.4, "k_mesh": [5, 2, 1], "electron_barrier_with_HSE06_edges_eV": 3.18, "ceramic_HSE06_gap_on_its_mesh_eV": 6.61, "barrier_range_over_the_middle_atoms_eV": 0.42, "barrier_definition": "The bulk's HSE06 conduction edge, lined up on the electrostatic potential at the slab's middle atoms, less the slab's r²SCAN+rVV10 Fermi level. The range is the span of those atoms' line-ups. That span is between single sites of a thin, relaxed slab, and isn't the mean's error. In 173 test designs the innermost atoms alone moved the mean by at most about 0.25 eV.", "bulk_HSE06_and_r2SCAN_edges_seconds_on_16_CPUs": 3, "structure_relaxed_by_PET_MAD": {"cell_angstrom": [[2.966, 4.195, 0.0], [-11.866, 8.39, 0.0], [0.0, 0.0, 28.61]], "elements": ["O", "O", "O", "O", "O", "O", "Mg", "Mg", "Mg", "Mg", "Mg", "Mg", "O", "O", "O", "O", "O", "O", "Mg", "Mg", "Mg", "Mg", "Mg", "Mg", "O", "O", "O", "O", "O", "O", "Mg", "Mg", "Mg", "Mg", "Mg", "Mg", "O", "O", "O", "O", "O", "O", "Mg", "Mg", "Mg", "Mg", "Mg", "Mg", "O", "O", "O", "O", "O", "O", "Mg", "Mg", "Mg", "Mg", "Mg", "Mg", "O", "O", "O", "O", "O", "O", "Mg", "Mg", "Mg", "Mg", "Mg", "Mg", "Pb", "Pb", "Pb", "Pb", "Pb", "Pb", "Pb", "Pb", "Pb", "Pb", "Pb", "Pb", "Pb", "Pb", "Pb", "Pb", "Pb", "Pb", "Pb", "Pb", "Pb", "Pb", "Pb", "Pb"], "positions_angstrom": [[-8.902, 10.49, 5.5], [-5.936, 6.295, 5.5], [-8.902, 6.295, 5.5], [-2.969, 6.295, 5.5], [-0.003, 2.1, 5.5], [-2.969, 2.1, 5.5], [-8.902, 8.39, 5.569], [-2.969, 8.39, 5.569], [-5.935, 8.39, 5.569], [-2.969, 4.195, 5.569], [2.964, 4.195, 5.569], [-0.002, 4.195, 5.569], [-7.418, 8.391, 6.916], [-4.452, 4.196, 6.916], [-4.452, 8.391, 6.916], [-1.485, 4.196, 6.916], [-10.384, 8.391, 6.916], [1.481, 4.196, 6.916], [-7.417, 10.488, 6.87], [-4.451, 6.293, 6.87], [-7.417, 6.293, 6.87], [-1.484, 6.293, 6.87], [1.482, 2.097, 6.87], [-1.484, 2.097, 6.87], [-8.899, 10.488, 8.44], [-5.933, 6.293, 8.44], [-8.899, 6.293, 8.44], [-2.966, 6.293, 8.44], [-0.0, 2.098, 8.44], [-2.966, 2.098, 8.44], [-8.899, 8.39, 8.44], [-5.933, 4.195, 8.44], [-5.933, 8.39, 8.44], [-2.966, 4.195, 8.44], [0.0, 0.0, 8.44], [-0.0, 4.195, 8.44], [-7.423, 8.388, 9.905], [-4.447, 4.196, 9.883], [-4.455, 8.387, 9.884], [-1.477, 4.194, 9.898], [-10.382, 8.393, 9.9], [1.489, 4.197, 9.896], [-7.408, 10.48, 9.889], [-4.452, 6.292, 9.892], [-7.412, 6.277, 9.896], [-1.491, 6.302, 9.884], [1.487, 2.102, 9.88], [-1.488, 2.104, 9.876], [-8.894, 10.498, 11.424], [-5.951, 6.29, 11.424], [-5.943, 10.478, 11.429], [-2.961, 6.288, 11.414], [0.01, 2.101, 11.419], [0.008, 6.293, 11.413], [-8.889, 8.381, 11.42], [-2.971, 8.385, 11.458], [-5.939, 8.366, 11.469], [-2.972, 4.211, 11.453], [2.979, 4.199, 11.429], [-0.006, 4.206, 11.436], [-7.477, 8.379, 12.854], [-4.439, 4.201, 12.791], [-4.46, 8.361, 12.792], [-1.461, 4.203, 12.827], [-10.366, 8.402, 12.826], [1.501, 4.206, 12.805], [-7.405, 10.496, 12.812], [-4.456, 6.289, 12.817], [-7.415, 6.207, 12.832], [-1.486, 6.337, 12.791], [1.482, 2.131, 12.79], [-1.488, 2.094, 12.766], [-5.738, 9.796, 15.691], [-2.369, 10.421, 15.841], [-9.741, 12.594, 15.32], [-5.995, 12.91, 14.89], [-13.602, 15.445, 15.748], [-10.144, 16.226, 15.365], [-4.345, 11.871, 18.018], [-3.746, 8.299, 18.033], [-8.121, 14.603, 17.855], [-7.767, 11.17, 17.917], [-12.027, 17.395, 17.985], [-11.529, 13.917, 17.952], [-5.754, 9.725, 20.633], [-2.294, 10.424, 20.633], [-9.71, 12.522, 20.633], [-6.249, 13.221, 20.633], [-13.665, 15.319, 20.633], [-10.204, 16.018, 20.633], [-4.271, 11.823, 23.11], [-3.777, 8.327, 23.11], [-8.226, 14.62, 23.11], [-7.732, 11.124, 23.11], [-12.182, 17.416, 23.11], [-11.687, 13.92, 23.11]]}, "structure_relaxed_by_DFT": {"cell_angstrom": [[2.966, 4.195, 0.0], [-11.866, 8.39, 0.0], [0.0, 0.0, 28.61]], "elements": ["O", "O", "O", "O", "O", "O", "Mg", "Mg", "Mg", "Mg", "Mg", "Mg", "O", "O", "O", "O", "O", "O", "Mg", "Mg", "Mg", "Mg", "Mg", "Mg", "O", "O", "O", "O", "O", "O", "Mg", "Mg", "Mg", "Mg", "Mg", "Mg", "O", "O", "O", "O", "O", "O", "Mg", "Mg", "Mg", "Mg", "Mg", "Mg", "O", "O", "O", "O", "O", "O", "Mg", "Mg", "Mg", "Mg", "Mg", "Mg", "O", "O", "O", "O", "O", "O", "Mg", "Mg", "Mg", "Mg", "Mg", "Mg", "Pb", "Pb", "Pb", "Pb", "Pb", "Pb", "Pb", "Pb", "Pb", "Pb", "Pb", "Pb", "Pb", "Pb", "Pb", "Pb", "Pb", "Pb", "Pb", "Pb", "Pb", "Pb", "Pb", "Pb"], "positions_angstrom": [[-8.902, 10.49, 5.5], [-5.936, 6.295, 5.5], [-8.902, 6.295, 5.5], [-2.969, 6.295, 5.5], [-0.003, 2.1, 5.5], [-2.969, 2.1, 5.5], [-8.902, 8.39, 5.569], [-2.969, 8.39, 5.569], [-5.935, 8.39, 5.569], [-2.969, 4.195, 5.569], [2.964, 4.195, 5.569], [-0.002, 4.195, 5.569], [-7.418, 8.391, 6.916], [-4.452, 4.196, 6.916], [-4.452, 8.391, 6.916], [-1.485, 4.196, 6.916], [-10.384, 8.391, 6.916], [1.481, 4.196, 6.916], [-7.417, 10.488, 6.87], [-4.451, 6.293, 6.87], [-7.417, 6.293, 6.87], [-1.484, 6.293, 6.87], [1.482, 2.097, 6.87], [-1.484, 2.097, 6.87], [-8.899, 10.488, 8.44], [-5.933, 6.293, 8.44], [-8.899, 6.293, 8.44], [-2.966, 6.293, 8.44], [0.0, 2.098, 8.44], [-2.966, 2.098, 8.44], [-8.899, 8.39, 8.44], [-5.933, 4.195, 8.44], [-5.933, 8.39, 8.44], [-2.966, 4.195, 8.44], [0.0, 0.0, 8.44], [0.0, 4.195, 8.44], [-7.425, 8.39, 9.906], [-4.447, 4.196, 9.882], [-4.457, 8.388, 9.883], [-1.477, 4.192, 9.898], [-10.382, 8.393, 9.903], [1.487, 4.195, 9.891], [-7.409, 10.481, 9.886], [-4.454, 6.295, 9.888], [-7.413, 6.278, 9.893], [-1.491, 6.302, 9.878], [1.486, 2.103, 9.877], [-1.488, 2.101, 9.871], [-8.893, 10.499, 11.416], [-5.952, 6.294, 11.414], [-5.948, 10.483, 11.423], [-2.96, 6.288, 11.4], [0.006, 2.096, 11.405], [0.004, 6.288, 11.398], [-8.895, 8.384, 11.409], [-2.972, 8.39, 11.452], [-5.941, 8.371, 11.464], [-2.974, 4.208, 11.44], [2.976, 4.199, 11.422], [-0.008, 4.198, 11.42], [-7.486, 8.381, 12.856], [-4.436, 4.204, 12.782], [-4.464, 8.364, 12.786], [-1.464, 4.191, 12.823], [-10.368, 8.415, 12.835], [1.489, 4.202, 12.787], [-7.405, 10.498, 12.802], [-4.45, 6.293, 12.796], [-7.408, 6.212, 12.82], [-1.487, 6.339, 12.761], [1.477, 2.147, 12.772], [-1.493, 2.057, 12.742], [-5.734, 9.761, 15.623], [-2.37, 10.455, 15.73], [-9.71, 12.594, 15.381], [-5.99, 12.866, 14.841], [-13.59, 15.486, 15.637], [-10.161, 16.274, 15.255], [-4.359, 11.826, 17.904], [-3.77, 8.272, 17.866], [-8.141, 14.604, 17.764], [-7.751, 11.184, 17.836], [-12.046, 17.402, 17.831], [-11.579, 13.894, 17.855], [-5.732, 9.764, 20.419], [-2.272, 10.463, 20.419], [-9.688, 12.561, 20.419], [-6.227, 13.26, 20.419], [-13.643, 15.358, 20.419], [-10.182, 16.057, 20.419], [-4.249, 11.862, 22.896], [-3.755, 8.366, 22.896], [-8.204, 14.658, 22.896], [-7.71, 11.162, 22.896], [-12.16, 17.455, 22.896], [-11.665, 13.959, 22.896]]}, "run_times": ["search of a film's placings with PET-MAD (96 atoms): 68 s on 16 vCPUs (AMD EPYC).", "r²SCAN+rVV10 relaxation of a slab, 5 runs (24 to 96 atoms): 44 to 230 s each on 16 vCPUs (AMD EPYC, Intel Xeon).", "r²SCAN+rVV10 levels of a slab (96 atoms): 47 s on 16 vCPUs (AMD EPYC)."]}